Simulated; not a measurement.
{"guest": "F", "face": "Ru(10-11)", "about": "F on the face and between the atoms under it. That bears on whether it gathers at the face of a growing film of Ru, or is buried in it. The face was cut from the crystal with a = 2.71, c = 4.28 Å.", "coverage": "7 F atoms in the cell, or 10.6 on each nm². One goes under the face while the others stay on their sites.", "method": "Plane-wave PAW DFT in VASP 6.6.1, with its usual datasets at 450 eV. rev-vdW-DF2 made the structures, from the proposals of the learned potential PET-MAD. RPBE, BEEF-vdW and r²SCAN+rVV10 are single points on those, with all lengths scaled to each one's own lattice. The face is an ideal one, in a small cell with no other defect, and energies are electronic unless they say otherwise. The slab is Ru60, 10.5 Å thick with its lowest 20 atoms held, in a cell of 0.66 nm² by 24.1 Å. Its k-mesh is 3×3 for structures and 4×4 shifted for energies, which are extrapolated from a Gaussian smearing of 0.2 eV, and have a dipole correction. The slab's runs have no spin, and each state was tested for a magnet from one start in rev-vdW-DF2. Against rev-vdW-DF2's, lengths are +0.9% in RPBE, +0.8% in BEEF-vdW, -0.3% in r²SCAN+rVV10. A depth is measured from the surface that a ball of radius 4 Å traces as it rolls over the film's nuclei. An atom is on the face where that is negative, shallow down to 2.15 Å, and deep from there to 4.3 Å.", "search": "PET-MAD relaxed 64 layers on the lone atom's sites, and DFT 3 of them. The layer is the lowest whose atoms all stay apart and on the face. The atom that goes under is PET-MAD's most weakly bound, among those whose removal moves no other by over 0.9 Å, if there are any. PET-MAD relaxed 480 starts of that atom, on the face and under it, and found 72 minima that leave the other atoms on their sites. DFT relaxed the lowest few of each zone, and also started in up to three shallow holes where PET-MAD has no minimum. A zone's state is the lowest that ended there. Any structure in which whole planes of the film had slid was set aside, even if lower, since these values are for the unfaulted film. PET-MAD then tried 96 bands between near minima, and 48 pushes of the atom. A top is the highest saddle that DFT converged on the lowest route that was found between two states, and was followed down on both sides. A route may begin at any site on the face whose depth is less than −0.8 Å, since moves along the face are taken to be easier. A lower state or route may exist, and a hop this near the face needn't have the bulk's barrier. Last, as a test, each buried state with a film atom over 0.6 Å off its clean site was shaken at random, by about 0.08 Å an atom, and relaxed again. One such shake can miss an unstable state.", "known_errors": ["Our check against measurements, mostly quoted ones, had only lone atoms in pure metals, with no halogen and only two on a lattice site. It added the interstitials' zero-point energies. For the deepest H's energy against the enthalpy of solution in the bulk, in 14 cases (H), rev-vdW-DF2 was off by a mean 0.11 eV (24% of their mean size), and by 21% in the changes between them, which met our mark. The first figure is 42% in RPBE, 52% in BEEF-vdW and 23% in r²SCAN+rVV10. For the face's state against the deepest, beside the enthalpy of segregation, in 15 cases (C, S, Si and H), rev-vdW-DF2 was off by a mean 0.29 eV (23% of their mean size), and by 56% in the changes between them, which missed our mark. The first figure is 25% in RPBE, 25% in BEEF-vdW and 30% in r²SCAN+rVV10. Those on a lattice site were off by 0.70 eV (50%) and 0.75 eV (79%), against measurements that we had marked beforehand as weak.", "For the barriers against measured ones, most of which are of diffusion in the bulk and were set beside the inner hop's, in 15 cases (C, H, N and O), rev-vdW-DF2 was off by a mean 0.24 eV (18% of their mean size), and by 34% in the changes between them, which missed our mark. The first figure is 17% in RPBE, 19% in BEEF-vdW and 19% in r²SCAN+rVV10.", "In random samples, the differences between a case's states and tops moved by a mean 0.01 eV (1% of their mean size) and at most 0.10 eV, in 174 cases, with two more k-points each way in rev-vdW-DF2. Lone atoms' formation energies then moved by a mean 0.01 eV (1% of their mean size) and at most 0.14 eV, in 171 cases. The Bader charges' grid wasn't tested.", "Our DFT code, a second code with its own datasets, differed on the energies between states and tops by a mean 0.02 eV (1% of their mean size) and at most 0.14 eV, in 122 cases, and in r²SCAN+rVV10 by a mean 0.02 eV (1% of their mean size) and at most 0.15 eV, in 122 cases. It didn't repeat the formation energies.", "On lattice sites, a larger slab moved those differences in rev-vdW-DF2 by a mean 0.11 eV (13% of their mean size) and at most 0.53 eV, in 18 cases, and the formation energies by a mean 0.09 eV (5% of their mean size) and at most 0.59 eV, in 20 cases.", "Between the atoms, a larger slab moved those differences in rev-vdW-DF2 by a mean 0.08 eV (4% of their mean size) and at most 0.37 eV, in 9 cases, and the formation energies by a mean 0.05 eV (4% of their mean size) and at most 0.20 eV, in 9 cases.", "With three times the starts, on the same potential, 1 of 119 states and 1 of 15 tops were new or over 0.05 eV lower."], "states": {"on the face": {"mean_formation_energy_eV": {"from": "HF less ½ H2, in the gas", "rev-vdW-DF2": -0.45, "RPBE": -0.12, "BEEF-vdW": -0.36, "r²SCAN+rVV10": -0.6, "range": "0.48 eV, 125% of their mean size", "signs": "agree"}, "in_rev-vdW-DF2": {"depth_Å": -1.88, "height_over_the_clean_face's_outermost_atoms_Å": 1.52, "nearest_neighbours_Å": {"Ru": [2.09, 2.16]}, "nearest_other_guest_Å": 2.85, "bader_charge_e": -0.57, "largest_move_of_a_film_atom_Å": 0.13, "strain_energy_of_the_film_without_its_guests_on_the_structures_mesh_eV": 0.34, "wavenumbers_cm-1": "119 191 418", "it_and_its_neighbours_Å": "F 0.00 0.00 1.52; Ru -0.87 -0.43 -0.33; Ru 1.47 0.60 0.06; F 2.84 0.19 1.56; F 0.31 3.40 1.48; F -3.31 -1.61 1.63; F 0.70 -2.89 1.47; F -1.99 -4.38 1.49; F -2.29 1.77 1.51"}}, "shallow": {"energy_over_that_on_the_face_eV": {"rev-vdW-DF2": 6.21, "RPBE": 6.11, "BEEF-vdW": 5.99, "r²SCAN+rVV10": 6.28, "range": "0.29 eV, 5% of their mean size", "signs": "agree"}, "in_rev-vdW-DF2": {"depth_Å": 2.12, "height_over_the_clean_face's_outermost_atoms_Å": -2.43, "nearest_neighbours_Å": {"Ru": [1.95, 1.96, 1.99, 2.36]}, "nearest_other_guest_Å": 4.0, "bader_charge_e": -0.69, "largest_move_of_a_film_atom_Å": 0.41, "strain_energy_of_the_film_without_its_guests_on_the_structures_mesh_eV": 3.35, "wavenumbers_cm-1": "281 502 574", "it_and_its_neighbours_Å": "F 0.00 0.00 -2.43; Ru 0.19 0.38 -4.33; Ru 0.68 -1.71 -1.74; Ru -1.89 0.22 -1.83; Ru 2.19 0.82 -2.12; F 1.87 2.92 1.72; F 2.01 -1.81 1.67; F 4.11 1.06 1.79; F -0.25 -0.19 1.55; F -2.75 -1.94 1.62; F -0.35 -3.74 1.67"}}, "deep": {"energy_over_that_on_the_face_eV": {"rev-vdW-DF2": 5.66, "RPBE": 5.45, "BEEF-vdW": 5.38, "r²SCAN+rVV10": 5.75, "range": "0.37 eV, 7% of their mean size", "signs": "agree"}, "in_rev-vdW-DF2": {"depth_Å": 2.23, "height_over_the_clean_face's_outermost_atoms_Å": -2.63, "nearest_neighbours_Å": {"Ru": [2.06, 2.13, 2.15, 2.21, 2.49]}, "nearest_other_guest_Å": 4.6, "bader_charge_e": -0.69, "largest_move_of_a_film_atom_Å": 1.19, "strain_energy_of_the_film_without_its_guests_on_the_structures_mesh_eV": 4.23, "wavenumbers_cm-1": "197 306 459", "it_and_its_neighbours_Å": "F 0.00 0.00 -2.63; Ru -0.51 -1.03 -0.92; Ru -0.78 1.31 -4.12; Ru 1.54 -0.36 -4.09; Ru 1.27 1.74 -2.13; Ru -0.98 -1.41 -4.43; F 0.92 3.72 1.68; F 1.25 -0.70 1.80; F 3.22 1.96 1.71; F -1.09 0.93 1.74; F -3.77 -1.20 1.72; F -1.29 -2.76 1.82"}}}, "barriers": {"rates": "By transition-state theory for one atom, at kT/h over the highest in free energy of the top and the two states, with no tunnelling or count of equivalent paths. Only that atom vibrates, harmonically and as in rev-vdW-DF2, with modes under 50 cm⁻¹ raised to that. At a top it has the two modes across its own motion.", "°C": [200, 300, 400], "from the face to the shallow state": "Unknown, which doesn't show that it's high. The search hadn't ended after 83 DFT calculations.", "from the shallow state to the deep state": {"route": "PET-MAD's route has 3 saddles, of which DFT tried the highest 3. DFT tried the tops of 2 routes.", "inward": {"no_single_barrier_or_rate": "In rev-vdW-DF2 on the structures' mesh, the route passes a minimum 0.20 eV under this state, at a depth of 2.6 Å, from which it has to climb 0.33 eV. That minimum would hold the atom, and the top's height wouldn't give the time that this way takes.", "top_over_this_state_eV": {"rev-vdW-DF2": 0.16, "RPBE": 0.1, "BEEF-vdW": 0.12, "r²SCAN+rVV10": 0.21, "range": "0.11 eV, 75% of their mean size"}}, "outward": {"barrier_eV": {"rev-vdW-DF2": 0.72, "RPBE": 0.76, "BEEF-vdW": 0.73, "r²SCAN+rVV10": 0.75, "range": "0.04 eV, 5% of their mean size"}, "rev-vdW-DF2_zero_point_change_to_the_top_eV": -0.02, "rev-vdW-DF2_prefactor_at_300_°C_per_s": "5.2e+12", "log10_rate_constant_per_s": {"rev-vdW-DF2": [5.2, 6.5, 7.5], "RPBE": [4.8, 6.2, 7.2], "BEEF-vdW": [5.1, 6.5, 7.4], "r²SCAN+rVV10": [4.9, 6.3, 7.3], "range": [0.4, 0.3, 0.3]}}, "top_in_rev-vdW-DF2": {"depth_Å": 2.45, "height_over_the_clean_face's_outermost_atoms_Å": -2.75, "nearest_neighbours_Å": {"Ru": [1.99, 2.01, 2.12, 2.23, 2.39]}, "nearest_other_guest_Å": 4.44, "bader_charge_e": -0.7, "largest_move_of_a_film_atom_Å": 0.84, "strain_energy_of_the_film_without_its_guests_on_the_structures_mesh_eV": 4.09, "wavenumbers_cm-1": "264 454", "it_and_its_neighbours_Å": "F 0.00 0.00 -2.75; Ru 0.96 -0.81 -1.22; Ru 0.45 1.36 -4.17; Ru -1.54 1.17 -1.87; Ru 0.12 -1.45 -4.45; Ru -1.69 -1.61 -2.23; F 2.00 3.69 1.70; F 2.37 -0.84 1.89; F -4.06 1.85 1.75; F -0.01 0.73 1.63; F -2.53 -1.21 1.66; F -0.17 -2.84 1.75"}, "minima_on_its_two_sides_in_rev-vdW-DF2": {"outer": {"is": "deep", "depth_Å": 2.58, "eV_against_the_top_on_the_structures_mesh": -0.33}, "inner": {"is": "deep", "depth_Å": 2.23, "eV_against_the_top_on_the_structures_mesh": -0.72}}}}, "doubts": ["Some of these results are doubtful; see the notes after them."], "notes_on_the_results": {"doubts": ["The shallow and deep states lie at nearly one depth, on either side of the zones' boundary.", "The top before the deep state has a minimum on its outer side that lies 0.20 eV under that side's state, so the barrier from there is that much higher."]}, "run_times": ["rev-vdW-DF2 single points on a crystal at several volumes in VASP (2 atoms): 370 s on 16 vCPUs (AMD EPYC).", "RPBE single points on a crystal at several volumes in VASP (2 atoms): 45 s on 16 vCPUs (AMD EPYC).", "BEEF-vdW single points on a crystal at several volumes in VASP (2 atoms): 384 s on 16 vCPUs (AMD EPYC).", "r²SCAN+rVV10 single points on a crystal at several volumes in VASP (2 atoms): 132 s on 16 vCPUs (AMD EPYC).", "a search with the learned potential PET-MAD, 10 runs (60 to 67 atoms): 21 to 3,100 s each on 16 vCPUs (AMD EPYC, Intel Xeon).", "rev-vdW-DF2 relaxation of a slab in VASP, with the learned potential PET-MAD choosing the steps, 25 runs (60 to 67 atoms): 763 to 10,210 s each on 16 vCPUs (AMD EPYC, Intel Xeon).", "rev-vdW-DF2 single point on a slab in VASP, with Bader's charges by critic2, 12 runs (60 to 67 atoms): 887 to 2,022 s each on 16 vCPUs (AMD EPYC, Intel Xeon).", "RPBE, BEEF-vdW and r²SCAN+rVV10 single points on a slab in VASP, 8 runs (60 to 67 atoms): 3,993 to 7,983 s each on 16 vCPUs (AMD EPYC, Intel Xeon).", "rev-vdW-DF2 test for spin in VASP (60 atoms): 2,128 s on 16 vCPUs (Intel Xeon).", "rev-vdW-DF2 test for spin, force constants of a guest, and single point without it in VASP, 8 runs (67 atoms): 3,146 to 6,637 s each on 16 vCPUs (AMD EPYC, Intel Xeon).", "rev-vdW-DF2 search for a saddle in VASP, with the learned potential PET-MAD choosing the steps, 11 runs (67 atoms): 2,026 to 6,444 s each on 16 vCPUs (AMD EPYC, Intel Xeon).", "rev-vdW-DF2 relaxations from a saddle's two sides in VASP, with the learned potential PET-MAD choosing the steps, 4 runs (67 atoms): 4,173 to 10,213 s each on 16 vCPUs (AMD EPYC, Intel Xeon).", "rev-vdW-DF2 band between two minima in VASP, with the learned potential PET-MAD choosing the steps, 3 runs (67 atoms): 2,535 to 29,147 s each on 32 vCPUs (AMD EPYC, Intel Xeon).", "rev-vdW-DF2 relaxation of a molecule, and its single points in four functionals, in VASP, 2 runs (2 atoms): 132 to 278 s each on 16 vCPUs (AMD EPYC, Intel Xeon)."]}